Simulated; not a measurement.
{"formula": "Mn20Si12C", "space_group": "P2/m", "property": "orbital make-up of the electronic states", "method": {"name": "r²SCAN, with Löwdin's projections of the states", "program": "our DFT code", "known_error": "In our tests on 61 crystals, our DFT code and VASP agreed within 0.05 eV on a centre and 1 point on a share nine times in ten, but another choice of orbitals often changes a share by 10 to 60% of itself, and typically moves a centre by 0.1 eV, or by 0.3 for an early metal's d and 0.7 for a metal's p."}, "notes": ["Our DFT code projects the states on free atoms' orbitals, made orthogonal by Löwdin's method, and our own script averages over energy, so counts and shares are approximate.", "A shell's centre is the mean energy of the middle 80% of its filled states, over all its element's atoms, and its marks are the means around their 10% and 90% points. Its count includes its share of the bonds, so a formally empty shell has one too.", "Energies are from the Fermi level, and states are counted down to −12 eV, or −17 for Si 3p and C 2p. A shell may have gaps between its marks, so its centre is a mean and needn't be a level. Weight in a distant band can pull a mark far out, and the centre too.", "Densities of states are of both spins, and are converged to about 5%, except beside narrow peaks and in dips. Those at the Fermi level are averaged over about 0.1 eV, so beside a steep edge they take in its tail.", "The rest of the states lies in shells that aren't named, such as most elements' outer s, or in no orbital, as between the atoms. Most metals' empty p shells aren't projected on, so their neighbours' counts and shares take in part of that weight.", "The remaining notes are on the crystal's structure and ground state.", "r²SCAN can give a metal moments that are too large, or that the real one lacks, and can choose the wrong order.", "r²SCAN's large moments on Mn made several metals' volumes over 5% too large in our tests."], "structure": {"cell": {"a": 4.816, "b": 12.028, "c": 6.952, "beta": 90.02}, "sites": [["Mn", "2i", 0, 0.3303, 0], ["Mn", "2j", 0.5, 0.3358, 0], ["Mn", "2k", 0, 0.1643, 0.5], ["Mn", "2l", 0.5, 0.1687, 0.5], ["Mn", "2m", 0.2427, 0, 0.2367], ["Mn", "2n", 0.2546, 0.5, 0.7424], ["Mn", "4o", 0.2442, 0.1181, 0.8803], ["Mn", "4o", 0.2488, 0.3792, 0.3804], ["Si", "2m", 0.2656, 0, 0.5939], ["Si", "2n", 0.2427, 0.5, 0.1003], ["Si", "4o", 0.2515, 0.2985, 0.7015], ["Si", "4o", 0.2617, 0.2016, 0.2014], ["C", "1a", 0, 0, 0]], "relaxed_in": "r²SCAN", "starting_structure": "a calculated one from the Materials Project"}, "values": {"filled_shells": {"Mn 3d": {"electrons_per_atom": 5.9, "centre_eV": -2.48, "lower_mark_eV": -4.9, "upper_mark_eV": -0.8}, "Si 3p": {"electrons_per_atom": 3.1, "centre_eV": -4.35, "lower_mark_eV": -7.8, "upper_mark_eV": -1.7}, "C 2p": {"electrons_per_atom": 3.4, "centre_eV": -5.02, "lower_mark_eV": -7.1, "upper_mark_eV": -2.6}}, "states_at_the_fermi_level_per_eV_per_atom": 0.44, "mean_states_per_eV_per_atom_in_ranges_from_the_fermi_level": {"−1.5 to 0 eV": 0.77, "−0.3 to 0 eV": 0.43, "0 to 0.3 eV": 0.4, "0 to 1.5 eV": 0.53}, "shares_at_the_fermi_level_percent": {"Mn 3d": 78, "Si 3p": 11, "C 2p": 1, "the rest": 9}, "states_at_the_fermi_level_per_eV_per_atom_of_its_element": {"Mn 3d": 0.57, "Si 3p": 0.13, "C 2p": 0.19}}, "ground_state": {"method": "r²SCAN", "program": "our DFT code", "energy_above_hull_meV_per_atom": 3, "magnetic_order": "ferromagnetic"}, "notes_on_the_results": {"notes": ["Within 1.5 eV of the Fermi level the density of states, per eV and atom and averaged over about 0.1 eV, is highest (1.16) at −0.95 eV. Within 1.5 eV of the Fermi level it is lowest (0.37) at +0.20 eV."]}, "run_times": {"this_property": ["Our DFT code, r²SCAN single point with density of states (33 atoms, 120 k-points, 840-point k-mesh for the density of states, spin-polarised): 15 min on 16 vCPUs (Intel Xeon)."]}}